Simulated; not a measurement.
{"property": "formation energy and charge levels of a defect in a 2D semiconductor or insulator", "host": "monolayer SnO (litharge type)", "formula": "SnO", "defect": "As on a site of Sn", "symbol": "As_Sn", "series": ["Atoms on a site of Sn, in monolayer SnO, with what is put in changing", "Monolayers with As on the site of a cation, with the host changing"], "method": "Plane-wave PAW DFT in our DFT code, on a free-standing monolayer that repeats only in its plane, with no symmetry and no vibrations. r²SCAN+rVV10 made 88 rough relaxations in a cell of 64 sites at one k-point, from different sites, remade bonds, random moves and net spins, and from the lowest neutral shapes among 120 relaxations in a learned potential. The search had no starts from the learned potential PET-MAD. In 3,051 other cases its starts gave a neutral form over 0.1 eV (4% of a typical gap) below the other first starts' in 1.0%, and such a form of another defect in 2.4%. That test covered only neutral states. r²SCAN+rVV10 relaxed the lowest few at each charge in the main cell of 100 sites at Γ, and HSE06, which has no dispersion here, relaxed the lowest few of those, and each charge's shape at the next. r²SCAN+rVV10 also tried HSE06's lowest. rev-vdW-DF2 relaxed only r²SCAN+rVV10's lowest, or failing that HSE06's. Each of these three functionals has its own lattice, which is held. Forces were brought under 0.025 eV/Å. The charges from −2 to +2 were tried. The screened hybrid is a single point on HSE06's structure. It is r²SCAN with a share of exact exchange that follows the sheet's calculated screening, from 21% at short range to 100% at long range. Spin–orbit coupling is only in the values that name it, which are single points with any moment along the normal. Each listed charge's lowest state in the main cell was tested by our DFT code's search for lower electronic states. A charged cell is corrected to a lone defect by our own form of the dielectric-slab correction (after Komsa and others, Phys. Rev. X 4, 031044), with r²SCAN+rVV10's static polarisabilities and the far atoms' potentials. The large cell has 196 sites.", "lab_check_and_known_error": "This kind missed its lab check for levels, sites and ionisation energies, and passed it for the type of doping. The levels were measured by tunnelling in Mo and W dichalcogenides on substrates, while these sheets are free, and are themselves uncertain by 0.1 to 0.35 eV. With spin–orbit shifts added, HSE06's one-electron levels missed 21 measured depths by 0.30 eV on average (14% of the gap, against a mark of 10%), mostly by being shallower, and ordered 87% of clearly different pairs rightly. Its charge transition levels missed 12 by 0.29 eV (15%), the screened hybrid's by 0.27 (14%), and both ordered only 55% rightly. HSE06 had the measured type of doping in 24 of 26 cases, and the site, shape or spin in 10 of 14, some of them measured on thicker crystals, and two hosts' ionisation energies missed by 3% on average. Before doubtful measurements were set aside those were 25 of 29, 10 of 15 and, for three hosts, 6%. No formation energy was checked against a measurement. In r²SCAN+rVV10, and mostly in Mo and W dichalcogenides, a cell about twice as large moved formation energies and levels by 0.02 eV on average (under 1% of the mean energy or gap), though a shallow carrier's can move by 0.2. In that functional VASP repeated 49 formation energies to 0.02 eV on average (0.7% of their mean size), and 99 levels to under 0.01 eV (0.3% of the gap). In 59 cases from across this kind, a search with three times the starts found an HSE06 state that was over 0.1 eV lower (4% of a typical gap) at 10 of 195 charges, by up to 0.85 eV, though at none in a Mo or W dichalcogenide.", "definitions": "A defect counts as named while its guests stay near their sites and no other atom leaves its own by most of a bond. Other defects of the same atoms, such as swaps, weren't searched in full. Charge transition levels are thermodynamic, between the lowest shapes and spins found at each charge, and include the weakly screened energy of charging a sheet in vacuum. Of the band gaps, only the screened hybrid's and G₀W₀'s have that energy too, so a level just beyond another method's edge (a negative depth) can be inside a free sheet's gap. The screened hybrid's depths can be a few tenths of an eV too large, as its gap is mostly wider than G₀W₀'s and lacks spin–orbit coupling. A substrate or a dielectric would narrow the gap, and make donors and acceptors shallower. A carrier spreads over the cell if its mean weight on the outer half of the atoms is over 60% of that on all. A charge that is only such a carrier isn't counted, and a method that doesn't hold a charge has no value for its levels. A defect that is positive at mid-gap acts as a donor, and one that is negative as an acceptor, while a neutral one may still be a deep trap. There two charges are given where a level lies within 0.1 eV, and a neutral defect's spread carrier counts as given up. The screening length is 2π times the in-plane polarisability. One-electron levels are Kohn–Sham eigenvalues above that method's valence band, aligned by the far atoms with no charge correction. They're among the ten bands on either side of the last filled one, less those that spread over the cell. Without spin or spin–orbit coupling each holds two electrons. HSE06's solid reservoirs have r²SCAN+rVV10's cells, which are scaled to its own minimum unless they hold layers, chains or molecules. In a limit that is rich in one of the host's elements, the monolayer sets the other's, and no further compound is considered. A method in which the monolayer is unstable against its elements has no such limits. Heights count from the bent sheet, and nearest atoms are in Å from the defect's middle, with z along the normal. Moments are Hirshfeld's. A small v is a vacancy.", "notes": ["The defects' structures include a slight distortion of the whole sheet.", "As_Sn(0) is counted, in r²SCAN+rVV10 and the runs that start from it, with another shape. There: One As lies 0.20 Å outwards and 0.23 Å sideways from a site of Sn, with 2 O at 1.80 Å. From it, that site's other neighbours are 2 O at 3.12 and 3.15 Å. The sheet bends by 0.2 Å across the cell.", "As_Sn(0) ended with another shape in r²SCAN+rVV10 in the large cell than it started with.", "As_Sn(-1) is counted, in r²SCAN+rVV10 and the runs that start from it, with another shape. There: One As lies 0.32 Å outwards and 0.51 Å sideways from a site of Sn, with 2 O at 1.90 Å. From it, that site's other neighbours are 2 O at 3.47 Å. The sheet bends by 0.2 Å across the cell.", "In r²SCAN+rVV10 the level to the charge +2 lies well inside the valence band, and isn't listed.", "The charge -3 wasn't tried, and may be stable too."], "host_values": {"lattice_constants_Å": {"HSE06": [3.778], "r²SCAN+rVV10": [3.755], "rev-vdW-DF2": [3.815]}, "bonds_in_HSE06_Å": {"Sn–O": [2.22]}, "band_gap_eV": {"HSE06": 3.99, "screened hybrid": 5.62, "r²SCAN+rVV10": 3.42, "rev-vdW-DF2": 3.05, "r²SCAN+rVV10 with spin–orbit coupling": 3.41, "G₀W₀ from r²SCAN, on HSE06's structure": 5.5}, "valence_band_from_the_vacuum_eV": {"HSE06": -6.1, "screened hybrid": -7.05, "r²SCAN+rVV10": -5.85, "rev-vdW-DF2": -5.58, "r²SCAN+rVV10 with spin–orbit coupling": -5.86}, "static_screening_length_in_r²SCAN+rVV10_Å": 35.6, "carriers_trapped_by_the_perfect_sheet": {"about": "In the same cells and methods, the sheet with no defect was searched for a pair of holes or of electrons that traps itself, from joined atoms and broken bonds, and in HSE06 for a single carrier, from a few distortions. A positive depth means that they are lower trapped than in the band, and a negative one that the state is metastable. No barrier to trapping was calculated, and none of this was checked against a measurement.", "states": [{"carriers": "an electron", "structure_in_HSE06": "Of the host's atoms, these have drawn apart: O–Sn from 2.22 to 3.40 Å (×2). The sheet bends by 0.2 Å across the cell. The largest moment is 0.62 μB, on Sn.", "transition": "(0/-1)", "below_the_conduction_band_eV": {"HSE06": 0.28, "screened hybrid": 0.99}}, {"carriers": "two electrons", "structure_in_HSE06": "Of the host's atoms, these have drawn together: Sn–Sn from 3.78 to 2.96 Å. Of the host's atoms, these have drawn apart: O–Sn from 2.22 to 3.37 Å (×2) and O–Sn from 2.22 to 3.41 Å (×2). The sheet bends by 0.2 Å across the cell.", "transition": "(0/-2)", "below_the_conduction_band_eV": {"HSE06": 0.14, "screened hybrid": 0.84, "r²SCAN+rVV10": -0.21}}, {"carriers": "a hole", "structure_in_HSE06": "No bond is made or broken. The largest moment is 0.52 μB, on Sn.", "transition": "(+1/0)", "above_the_valence_band_eV": {"HSE06": 0.01, "screened hybrid": 0.78}}, {"carriers": "two holes", "structure_in_HSE06": "One O lies 0.25 Å from the sheet's middle plane, with 1 O at 1.45 Å and 2 Sn at 2.18 and 2.20 Å. A site of O is empty, and around it Sn–Sn is 3.74, 3.85, 3.89, 4.02, 4.16 and 4.33 Å, against 3.54 and 3.78 Å in the perfect sheet. Of the host's atoms, these have drawn apart: O–Sn from 2.22 to 2.68 Å and O–Sn from 2.22 to 2.90 Å. The sheet bends by 0.3 Å across the cell.", "transition": "(+2/0)", "above_the_valence_band_eV": {"HSE06": -1.02, "screened hybrid": -0.39, "r²SCAN+rVV10": -1.55}}]}, "formation_energy_eV_per_formula_unit": {"HSE06": -2.35, "r²SCAN+rVV10": -2.63, "rev-vdW-DF2": -2.62}}, "formation_energy_when_neutral_eV": {"caution": "Some of these results are doubtful; see the notes after them.", "from solid As (R-3m) and α-Sn": {"HSE06": 1.75, "r²SCAN+rVV10": 2.09, "rev-vdW-DF2": 2.02, "r²SCAN+rVV10 in the large cell": 2.1}, "on the two limits": "They are lower bounds, since a guest's own compounds with the host's elements may form first, which can raise them by several eV.", "Sn-rich, with As from solid As (R-3m)": {"HSE06": 1.75, "r²SCAN+rVV10": 2.09, "rev-vdW-DF2": 2.02}, "O-rich, with As from solid As (R-3m)": {"HSE06": -0.61, "r²SCAN+rVV10": -0.54, "rev-vdW-DF2": -0.6}, "notes_on_the_results": {"caution": ["At the charge 0, r²SCAN+rVV10 has another shape or spin than HSE06, and rev-vdW-DF2 starts from that."]}}, "charge_with_the_Fermi_level_at_mid_gap": {"HSE06": "+1", "screened hybrid": "+1", "r²SCAN+rVV10": "+1", "rev-vdW-DF2": "+1"}, "charges_stable_within_the_gap": {"HSE06": [1, 0, -1, -2], "screened hybrid": [1, 0, -1, -2]}, "charge_transition_levels": [{"transition": "(+1/0)", "caution": "Some of these results are doubtful; see the notes after them.", "from_the_vacuum_eV": {"HSE06": -3.84, "screened hybrid": -4.07, "r²SCAN+rVV10": -3.96, "rev-vdW-DF2": -3.74, "r²SCAN+rVV10 with spin–orbit coupling": -3.98, "r²SCAN+rVV10 in the large cell": -3.93}, "above_the_valence_band_eV": {"HSE06": 2.26, "screened hybrid": 2.99, "r²SCAN+rVV10": 1.89, "rev-vdW-DF2": 1.84, "r²SCAN+rVV10 with spin–orbit coupling": 1.88, "r²SCAN+rVV10 in the large cell": 1.92}, "below_the_conduction_band_eV": {"HSE06": 1.73, "screened hybrid": 2.63, "r²SCAN+rVV10": 1.52, "rev-vdW-DF2": 1.2, "r²SCAN+rVV10 with spin–orbit coupling": 1.53, "r²SCAN+rVV10 in the large cell": 1.5}, "notes_on_the_results": {"caution": ["At the charge 0, r²SCAN+rVV10 has another shape or spin than HSE06, and rev-vdW-DF2 starts from that."]}}, {"transition": "(0/-1)", "from_the_vacuum_eV": {"HSE06": -3.42, "screened hybrid": -3.51, "r²SCAN+rVV10": -3.49, "rev-vdW-DF2": -3.44, "r²SCAN+rVV10 with spin–orbit coupling": -3.5, "r²SCAN+rVV10 in the large cell": -3.49}, "above_the_valence_band_eV": {"HSE06": 2.68, "screened hybrid": 3.55, "r²SCAN+rVV10": 2.36, "rev-vdW-DF2": 2.14, "r²SCAN+rVV10 with spin–orbit coupling": 2.36, "r²SCAN+rVV10 in the large cell": 2.36}, "below_the_conduction_band_eV": {"HSE06": 1.31, "screened hybrid": 2.07, "r²SCAN+rVV10": 1.06, "rev-vdW-DF2": 0.9, "r²SCAN+rVV10 with spin–orbit coupling": 1.05, "r²SCAN+rVV10 in the large cell": 1.06}, "notes_on_the_results": {"caution": ["At the charge 0, r²SCAN+rVV10 has another shape or spin than HSE06, and rev-vdW-DF2 starts from that. At the charge -1, r²SCAN+rVV10 has another shape or spin than HSE06, and rev-vdW-DF2 starts from that."]}}, {"transition": "(-1/-2)", "caution": "Some of these results are doubtful; see the notes after them.", "from_the_vacuum_eV": {"HSE06": -2.8, "screened hybrid": -3.09, "r²SCAN+rVV10": -2.82, "rev-vdW-DF2": -2.58, "r²SCAN+rVV10 with spin–orbit coupling": -2.85, "r²SCAN+rVV10 in the large cell": -2.94}, "above_the_valence_band_eV": {"HSE06": 3.3, "screened hybrid": 3.96, "r²SCAN+rVV10": 3.03, "rev-vdW-DF2": 3.0, "r²SCAN+rVV10 with spin–orbit coupling": 3.01, "r²SCAN+rVV10 in the large cell": 2.91}, "below_the_conduction_band_eV": {"HSE06": 0.69, "screened hybrid": 1.66, "r²SCAN+rVV10": 0.38, "rev-vdW-DF2": 0.04, "r²SCAN+rVV10 with spin–orbit coupling": 0.39, "r²SCAN+rVV10 in the large cell": 0.5}, "notes_on_the_results": {"caution": ["At the charge -1, r²SCAN+rVV10 has another shape or spin than HSE06, and rev-vdW-DF2 starts from that. At the charge -2 the same atoms were 0.4 eV lower as another defect, in r²SCAN+rVV10's rough search, though against the neutral state the counted one then gained most of that in the main cell."]}}], "agreement_of_the_methods": "HSE06, r²SCAN+rVV10 and rev-vdW-DF2 agree on the sign of the formation energy from the elements, and span 0.34 eV, or 16% of the largest. HSE06, screened hybrid, r²SCAN+rVV10 and rev-vdW-DF2 agree on its charge at mid-gap. From the vacuum, the 4 functionals' (+1/0) levels span 0.33 eV, or 8% of HSE06's gap. From the vacuum, the 4 functionals' (0/-1) levels span 0.09 eV, or 2% of HSE06's gap. From the vacuum, the 4 functionals' (-1/-2) levels span 0.51 eV, or 13% of HSE06's gap.", "states": [{"charge": 1, "method": "HSE06", "net_spin_μB": 0, "structure": "One As lies 0.43 Å inwards and 0.12 Å sideways from a site of Sn, with 3 O at 1.78 (×2) and 1.85 Å. From it, that site's other neighbours are 1 O at 2.50 Å. The sheet bends by 0.2 Å across the cell.", "Bader_charges_e": ["As +1.80"], "one_electron_levels_in_the_gap_eV": {"HSE06": ["3.72: empty, 65% on Sn, 30% on O, 5% on As", "3.95: empty, 68% on Sn, 31% on O"], "r²SCAN+rVV10 with spin–orbit coupling": ["3.18 (×2): empty", "3.32 (×2): empty", "3.38 (×2): empty"]}, "charge_correction_eV": 0.74, "nearest_atoms": ["As 0.00 0.00 0.58", "O -0.18 1.43 -0.47", "O -0.18 -1.43 -0.47", "O 1.79 0.00 0.10", "O -2.39 0.00 -0.15", "Sn 1.92 1.78 -1.36", "Sn 1.92 -1.78 -1.36"]}, {"charge": 0, "method": "HSE06", "net_spin_μB": 1, "structure": "One O lies 0.72 Å along the normal and 0.64 Å sideways from a site of O, with 1 As at 1.77 Å and 2 Sn at 2.19 and 2.29 Å. From it, that site's other neighbours are 1 Sn at 3.06 Å. One As lies 0.39 Å outwards and 0.51 Å sideways from a site of Sn, with 2 O at 1.77 and 1.79 Å. From it, that site's other neighbours are 2 O at 3.29 Å. Those two sites are 2.22 Å apart. The sheet bends by 0.2 Å across the cell.", "largest_moments_μB": ["As 0.72", "O 0.07", "O 0.06"], "Bader_charges_e": ["O -1.32", "As +1.19"], "one_electron_levels_in_the_gap_eV": {"HSE06": ["0.10: up, filled, 58% on Sn, 40% on O", "0.74: up, filled, 62% on As, 26% on O, 12% on Sn", "3.64: up, empty, 70% on Sn, 29% on O", "3.79: up, empty, 65% on Sn, 29% on O, 7% on As", "0.11: down, filled, 59% on Sn, 41% on O", "3.05: down, empty, 59% on As, 22% on O, 18% on Sn", "3.66: down, empty, 70% on Sn, 29% on O", "3.84: down, empty, 65% on Sn, 29% on O, 6% on As"], "r²SCAN+rVV10 with spin–orbit coupling": ["0.06 (×2): filled", "0.15 (×2): filled", "0.66: filled", "2.28: empty", "3.08: empty", "3.15: empty", "3.32 (×2): empty"]}, "nearest_atoms": ["O 0.69 0.39 0.74", "As -0.69 -0.39 1.55", "O -0.87 -1.72 0.35", "Sn 0.70 -2.03 -1.13", "Sn 0.69 1.65 -1.04", "Sn 2.83 -0.13 1.37", "O 2.42 -1.83 0.06", "O 2.95 1.63 0.15", "O -3.39 -0.13 -0.30", "O -1.31 2.05 -0.55", "O 0.89 3.46 0.08"], "next_states_found": [{"higher_by_eV": {"HSE06": 0.02}, "net_spin_μB": 1, "structure": "One As lies 0.24 Å outwards and 0.27 Å sideways from a site of Sn, with 2 O at 1.79 Å. From it, that site's other neighbours are 2 O at 3.20 and 3.23 Å. The sheet bends by 0.2 Å across the cell."}, {"higher_by_eV": {"HSE06": 0.14}, "net_spin_μB": 1, "structure": "One O lies 0.90 Å along the normal and 0.84 Å sideways from a site of O, with 3 Sn at 2.10 Å. One As lies 0.54 Å sideways from a site of Sn, with 2 O at 1.79 Å. From it, that site's other neighbours are 1 O at 2.83 Å. Those two sites are 2.22 Å apart. The sheet bends by 0.3 Å across the cell."}]}, {"charge": -1, "method": "HSE06", "net_spin_μB": 0, "structure": "One O lies 0.41 Å along the normal and 1.09 Å sideways from a site of O, with 1 As at 1.86 Å and 2 Sn at 2.11 and 2.16 Å. From it, that site's other neighbours are 1 Sn at 3.31 Å. One O lies 0.60 Å along the normal and 1.03 Å sideways from a site of O, with 3 Sn at 2.08, 2.11 and 2.14 Å. From it, that site's other neighbours are 1 Sn at 3.46 Å. One O lies 0.86 Å along the normal and 0.77 Å sideways from a site of O, with 3 Sn at 2.07, 2.09 and 2.12 Å. From it, that site's other neighbours are 1 Sn at 3.47 Å. One O lies 0.94 Å along the normal and 0.85 Å sideways from a site of O, with 3 Sn at 2.07, 2.10 and 2.14 Å. One As lies 0.32 Å inwards and 0.91 Å sideways from a site of Sn, with 2 O at 1.82 and 1.86 Å and 1 Sn at 2.88 Å. From it, that site's other neighbours are 1 O at 3.25 Å. Of the host's atoms, these have drawn apart: O–Sn from 2.22 to 2.75 Å, O–Sn from 2.22 to 2.80 Å and O–Sn from 2.22 to 3.10 Å. The sheet bends by 0.3 Å across the cell.", "Bader_charges_e": ["O -1.31", "O -1.35", "O -1.35", "O -1.34", "As +0.80"], "one_electron_levels_in_the_gap_eV": {"HSE06": ["0.12: filled, 60% on Sn, 39% on O", "1.14: filled, 43% on As, 34% on Sn, 23% on O", "3.45: empty, 63% on Sn, 29% on O, 9% on As", "3.64: empty, 67% on Sn, 30% on O", "3.83 (×2): empty, 66% on Sn, 28% on O, 6% on As", "3.91: empty, 69% on Sn, 30% on O"], "r²SCAN+rVV10 with spin–orbit coupling": ["0.03 (×2): filled", "0.12 (×2): filled", "0.20 (×2): filled", "1.81 (×2): filled", "3.23 (×2): empty"]}, "charge_correction_eV": 0.66, "nearest_atoms": ["O -0.17 -0.19 0.42", "O 1.80 1.45 -0.57", "O 3.51 2.99 0.93", "O -3.77 -2.86 -1.07", "As -1.01 -1.81 0.75", "O 0.39 -2.71 0.02", "Sn -4.66 -2.80 0.83", "Sn 1.05 -0.36 -1.36", "Sn 4.58 2.93 -0.87", "Sn -2.86 -1.02 -1.30", "Sn 2.86 1.06 1.24", "Sn 0.91 3.15 -1.36", "Sn -0.91 1.42 1.57", "Sn 2.97 5.00 1.35", "Sn -3.29 -4.89 -1.56", "O 1.33 4.74 -0.01", "O -0.66 2.94 0.06", "O 4.67 5.03 -0.06", "O -1.50 -4.78 -0.50", "O -4.95 -4.83 0.06", "O 4.69 0.72 0.16", "O -4.66 -0.51 -0.13", "O 2.68 -1.16 -0.37", "O -2.74 1.40 0.62", "O -6.59 -2.59 -0.06", "O 6.44 2.87 0.15", "Sn 0.44 -4.42 -1.34"], "next_states_found": [{"higher_by_eV": {"HSE06": 0.06}, "net_spin_μB": 0, "structure": "One As lies 0.34 Å outwards and 0.60 Å sideways from a site of Sn, with 2 O at 1.90 Å. From it, that site's other neighbours are 2 O at 3.53 Å. The sheet bends by 0.2 Å across the cell."}, {"higher_by_eV": {"HSE06": 0.13}, "net_spin_μB": 0, "structure": "One O lies 0.97 Å along the normal and 0.98 Å sideways from a site of O, with 3 Sn at 2.08 (×2) and 2.17 Å. One As lies 0.73 Å sideways from a site of Sn, with 2 O at 1.85 Å and 1 Sn at 2.87 Å. From it, that site's other neighbours are 1 O at 2.99 Å. Those two sites are 2.22 Å apart. Of the host's atoms, these have drawn apart: O–Sn from 2.22 to 2.74 Å and O–Sn from 2.22 to 2.79 Å (×2). The sheet bends by 0.3 Å across the cell."}]}, {"charge": -2, "method": "HSE06", "net_spin_μB": 1, "structure": "One O lies 0.95 Å along the normal and 0.77 Å sideways from a site of O, with 1 As at 1.83 Å and 2 Sn at 2.15 and 2.19 Å. From it, that site's other neighbours are 1 Sn at 3.29 Å. One O lies 0.50 Å along the normal and 1.01 Å sideways from a site of O, with 3 Sn at 2.09, 2.11 and 2.16 Å. One O lies 0.94 Å along the normal and 0.84 Å sideways from a site of O, with 3 Sn at 2.06 and 2.09 (×2) Å. From it, that site's other neighbours are 1 Sn at 3.66 Å. One As lies 0.33 Å outwards and 1.14 Å sideways from a site of Sn, with 1 O at 1.83 Å and 1 Sn at 2.74 Å. From it, that site's other neighbours are 2 O at 3.43 and 3.87 Å. Of the host's atoms, these have drawn apart: O–Sn from 2.22 to 2.79 Å and O–Sn from 2.22 to 2.89 Å. The sheet bends by 0.3 Å across the cell.", "largest_moments_μB": ["As 0.75", "O 0.06"], "Bader_charges_e": ["O -1.29", "O -1.36", "O -1.34", "As +0.20"], "one_electron_levels_in_the_gap_eV": {"HSE06": ["0.05: up, filled, 60% on Sn, 39% on O", "0.11: up, filled, 60% on Sn, 39% on O", "0.16: up, filled, 59% on Sn, 39% on O", "0.61: up, filled, 65% on As, 20% on O, 15% on Sn", "1.00: up, filled, 41% on Sn, 39% on As, 21% on O", "3.82: up, empty, 64% on Sn, 25% on O, 11% on As", "3.91: up, empty, 70% on Sn, 29% on O", "0.06: down, filled, 60% on Sn, 39% on O", "0.12: down, filled, 60% on Sn, 40% on O", "0.18: down, filled, 59% on Sn, 40% on O", "1.14: down, filled, 41% on As, 39% on Sn, 20% on O", "2.87: down, empty, 60% on As, 20% on O, 20% on Sn", "3.86: down, empty, 67% on Sn, 25% on O, 8% on As", "3.93: down, empty, 69% on Sn, 29% on O"], "r²SCAN+rVV10 with spin–orbit coupling": ["0.05 (×2): filled", "0.11 (×3): filled", "0.13: filled", "0.23 (×2): filled", "0.78: filled", "1.04: filled", "1.17: filled", "2.38: empty", "3.33: empty"]}, "charge_correction_eV": 2.87, "nearest_atoms": ["O 2.38 1.95 1.03", "O -1.17 -0.54 -0.56", "O -3.00 -2.03 0.92", "As 0.97 0.87 1.49", "Sn -0.18 1.34 -0.95", "Sn 3.45 1.71 -0.82", "Sn -4.01 -1.89 -0.90", "Sn -2.20 -0.15 1.24", "Sn -0.39 -2.14 -1.65", "Sn -2.35 -4.01 1.20", "Sn 1.96 4.06 1.44", "O -0.83 -3.71 -0.27", "O 3.73 -0.33 -0.16", "O -4.14 -4.03 -0.11", "O 3.69 3.93 0.08", "O 0.15 3.92 0.33", "O -4.04 0.28 0.19", "O -2.00 2.18 -0.27", "O 1.46 -2.29 -0.69", "O -5.89 -1.82 0.08", "O 5.39 1.77 0.16", "Sn -5.87 -3.88 1.19"], "next_states_found": [{"higher_by_eV": {"HSE06": 0.48}, "net_spin_μB": 1, "structure": "One O lies 0.21 Å along the normal and 1.01 Å sideways from a site of O, with 1 As at 1.87 Å and 2 Sn at 2.14 Å. One O lies 0.66 Å along the normal and 1.08 Å sideways from a site of O, with 3 Sn at 2.08, 2.10 and 2.14 Å. From it, that site's other neighbours are 1 Sn at 3.58 Å. One O lies 0.86 Å along the normal and 0.75 Å sideways from a site of O, with 3 Sn at 2.06, 2.09 and 2.12 Å. From it, that site's other neighbours are 1 Sn at 3.50 Å. One Sn lies 0.94 Å outwards and 1.11 Å sideways from a site of Sn, with 1 O at 2.11 Å and 1 As at 2.75 Å. From it, that site's other neighbours are 2 O at 3.83 and 4.21 Å. One O lies 1.01 Å along the normal and 0.79 Å sideways from a site of O, with 3 Sn at 2.09, 2.11 and 2.14 Å. One As lies 0.77 Å inwards and 0.74 Å sideways from a site of Sn, with 2 O at 1.83 and 1.87 Å and 1 Sn at 2.75 Å. From it, that site's other neighbours are 1 O at 2.99 Å. Of the host's atoms, these have drawn apart: O–Sn from 2.22 to 2.67 Å, O–Sn from 2.22 to 2.76 Å and O–Sn from 2.22 to 3.07 Å. The sheet bends by 0.4 Å across the cell."}]}], "lowest_neutral_shapes_of_the_search": [{"method": "r²SCAN+rVV10, roughly, in the small cell", "above_the_lowest_eV": 0.0, "net_spin_μB": 1, "structure": "One As lies 0.22 Å outwards and 0.31 Å sideways from a site of Sn, with 2 O at 1.80 Å. From it, that site's other neighbours are 2 O at 3.17 Å. The sheet bends by 0.2 Å across the cell."}, {"method": "r²SCAN+rVV10, roughly, in the small cell", "above_the_lowest_eV": 0.11, "net_spin_μB": 1, "structure": "One O lies 0.91 Å along the normal and 0.78 Å sideways from a site of O, with 3 Sn at 2.11 Å. From it, that site's other neighbours are 4 O at 2.56 (×2) and 2.88 (×2) Å. One As lies 0.48 Å sideways from a site of Sn, with 2 O at 1.81 Å. From it, that site's other neighbours are 1 O at 2.76 Å. Those two sites are 2.21 Å apart. The sheet bends by 0.3 Å across the cell."}, {"method": "r²SCAN+rVV10, roughly, in the small cell", "above_the_lowest_eV": 0.34, "net_spin_μB": 1, "structure": "One O lies 0.88 Å along the normal and 0.51 Å sideways from a site of O, with 1 As at 1.77 Å and 2 Sn at 2.19 and 2.33 Å. From it, that site's other neighbours are 4 O at 2.47, 2.59, 2.68 and 2.95 Å and 1 Sn at 3.18 Å. One As lies 0.15 Å inwards and 0.20 Å sideways from a site of Sn, with 3 O at 1.77, 1.81 and 1.84 Å. From it, that site's other neighbours are 1 O at 2.69 Å. Those two sites are 2.21 Å apart. The sheet bends by 0.1 Å across the cell."}, {"method": "r²SCAN+rVV10, roughly, in the small cell", "above_the_lowest_eV": 0.75, "net_spin_μB": 1, "structure": "One As lies 0.63 Å inwards from a site of Sn, with 4 O at 2.06 (×3) and 2.08 Å."}], "run_times": ["r²SCAN+rVV10 single point in our DFT code (64 atoms): 26 s on 4 vCPUs (AMD EPYC).", "r²SCAN+rVV10 rough relaxations of the search, up to eight in turn, in our DFT code, 17 runs (64 atoms): 178 to 4,040 s each on 4 vCPUs (AMD EPYC 9755).", "relaxations with a learned potential, and not DFT (64 atoms): 5 s on one shared H100.", "r²SCAN+rVV10 single point in our DFT code, 6 runs (100 atoms): 32 to 170 s each on 16 vCPUs (AMD EPYC, AMD EPYC 9755).", "r²SCAN+rVV10 relaxation in our DFT code, 15 runs (100 atoms): 112 to 1,006 s each on 16 vCPUs (AMD EPYC 9755, Intel Xeon 6975P-C).", "HSE06 single point in our DFT code (100 atoms): 16 s on one H200.", "HSE06 relaxation in our DFT code, 18 runs (100 atoms): 13 to 92 s each on one H100.", "HSE06 search for a lower electronic state in our DFT code, 6 runs (100 atoms): 30 to 41 s each on one H100.", "r²SCAN+rVV10 search for a lower electronic state in our DFT code, 6 runs (100 atoms): 249 to 510 s each on 16 vCPUs (AMD EPYC 9755).", "screened hybrid single point in our DFT code (100 atoms): 31 s on one H200.", "screened hybrid single point with a search for a lower electronic state in our DFT code, 4 runs (100 atoms): 39 to 112 s each on one H100.", "rev-vdW-DF2 single point in our DFT code (100 atoms): 28 s on 16 vCPUs (AMD EPYC).", "rev-vdW-DF2 relaxation with a search for a lower electronic state in our DFT code, 4 runs (100 atoms): 154 to 386 s each on 16 vCPUs (AMD EPYC 9755).", "r²SCAN+rVV10 spin–orbit single point in our DFT code (100 atoms): 14 s on one H100.", "r²SCAN+rVV10 spin–orbit single point with a search for a lower electronic state in our DFT code, 4 runs (100 atoms): 14 to 26 s each on one H100.", "r²SCAN+rVV10 single point in our DFT code (196 atoms): 25 s on one H100.", "r²SCAN+rVV10 relaxation in our DFT code, 4 runs (196 atoms): 20 to 35 s each on one H100."]}